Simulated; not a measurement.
{"series": "A molecule breaks one of a surface atom's bonds (the proton's relay: none; the surface: Si(111), with one H on each top Si atom; the site: 1; the bond: to *Si (a back bond); the atom's end groups: H(OH)₂; the atom's bonds to the solid: 1; the added atom: Si)", "what_changes": "the etchant", "about": "These values are gathered from the members' own records, and the series may have further members that aren't given here. A pair of members is compared in the methods that have both. The methods disagree on it if two put it in opposite orders, each by more than any stated margin, and it's otherwise too close to tell if one is within that margin. Signs are counted likewise. A percentage is null where the mean size is within the margin. Agreement between methods doesn't show that they're right.", "quantities": [{"quantity": "the barrier from the lowest earlier minimum on the surface to the saddle, in eV", "methods_and_checks": ["Plane-wave PAW DFT on slabs in VASP 6.6.1, with no zero-point terms. A learned potential proposed the structures, r²SCAN+rVV10 converged them, and any other method is a single point on those. Where 17 saddles from the same search were set against experiments, mostly for small molecules on silicon and metals, r²SCAN+rVV10's energy from the gas was off by 0.38 eV on average (70% of their mean size), and too low in 16. Against seven measured activation energies of eliminations from silanes, halodisilanes and germanes in the gas, r²SCAN+rVV10 with zero-point terms was off by 0.18 eV on average (8%), and missed our mark on the changes between like reactions (0.28 eV off, or about 100% of their mean size). On those molecules ωB97M-V (7%) and CCSD(T) (5%) met our marks. The highest step of one atom's removal didn't predict the measured activation energies of eight whole etches of Si and SiO₂, and missed our mark. Three of those, all by halogens or their atoms, had a stage for which no path to a stable product was found, and the other five were off by 0.8 eV on average (about 80%). These checks, and any counts of repeated searches, are from calculations in our DFT code, another code. The quickest 26 of 28 steps that were searched afresh in both codes had the same sort of outcome, though in one a search found only a part of the path. Their r²SCAN+rVV10 barriers and other energies differed by a mean 0.018 eV (under 2%), and by at most 0.05 eV but for two reaction energies (0.13 and 0.28 eV), whose searches probably found different products. The other 2 weren't compared. RPBE has no dispersion term, so can put a state that dispersion binds, as it does a large adsorbed molecule, far too high. The methods' agreement is therefore also counted without it. A value “on a cluster” is a hybrid's on the slab, corrected to the named method on a cluster that is cut from it, and so isn't independent of that hybrid's."], "members": [{"member": "HCl", "r²SCAN+rVV10": 1.25, "HSE06-D3(BJ)": 1.37, "rev-vdW-DF2": 1.2, "RPBE": 1.48}, {"member": "HF", "r²SCAN+rVV10": 1.51, "CCSD(T) on a cluster": 1.82, "HSE06-D3(BJ)": 1.68, "rev-vdW-DF2": 1.45, "RPBE": 1.57, "ωB97M-V on a cluster": 1.69}], "agreement": {"margin": 0.03, "all methods but RPBE and CCSD(T) on a cluster and ωB97M-V on a cluster": {"on_each_member's_sign": {"agree": 2, "disagree": 0}, "on_each_pair's_order": {"agree": 1, "disagree": 0}}, "all methods": {"on_each_member's_sign": {"agree": 2, "disagree": 0}, "on_each_pair's_order": {"agree": 1, "disagree": 0}}, "HSE06-D3(BJ) against r²SCAN+rVV10": {"on_each_member's_sign": {"agree": 2, "disagree": 0}, "on_each_pair's_order": {"agree": 1, "disagree": 0}, "mean_difference": 0.145, "mean_absolute_difference_as_percent_of_the_mean_size": 10.5, "mean_absolute_difference_in_changes_between_members_as_percent_of_their_mean_size": 19.2}, "rev-vdW-DF2 against r²SCAN+rVV10": {"on_each_member's_sign": {"agree": 2, "disagree": 0}, "on_each_pair's_order": {"agree": 1, "disagree": 0}, "mean_difference": -0.055, "mean_absolute_difference_as_percent_of_the_mean_size": 4.0, "mean_absolute_difference_in_changes_between_members_as_percent_of_their_mean_size": 3.8}, "RPBE against r²SCAN+rVV10": {"on_each_member's_sign": {"agree": 2, "disagree": 0}, "on_each_pair's_order": {"agree": 1, "disagree": 0}, "mean_difference": 0.145, "mean_absolute_difference_as_percent_of_the_mean_size": 10.5, "mean_absolute_difference_in_changes_between_members_as_percent_of_their_mean_size": 65.4}}}, {"quantity": "the largest rise on the whole way from the reactants to the products, any desorption included, in eV", "methods_and_checks": ["Plane-wave PAW DFT on slabs in VASP 6.6.1, with no zero-point terms. A learned potential proposed the structures, r²SCAN+rVV10 converged them, and any other method is a single point on those. Where 17 saddles from the same search were set against experiments, mostly for small molecules on silicon and metals, r²SCAN+rVV10's energy from the gas was off by 0.38 eV on average (70% of their mean size), and too low in 16. Against seven measured activation energies of eliminations from silanes, halodisilanes and germanes in the gas, r²SCAN+rVV10 with zero-point terms was off by 0.18 eV on average (8%), and missed our mark on the changes between like reactions (0.28 eV off, or about 100% of their mean size). On those molecules ωB97M-V (7%) and CCSD(T) (5%) met our marks. The highest step of one atom's removal didn't predict the measured activation energies of eight whole etches of Si and SiO₂, and missed our mark. Three of those, all by halogens or their atoms, had a stage for which no path to a stable product was found, and the other five were off by 0.8 eV on average (about 80%). These checks, and any counts of repeated searches, are from calculations in our DFT code, another code. The quickest 26 of 28 steps that were searched afresh in both codes had the same sort of outcome, though in one a search found only a part of the path. Their r²SCAN+rVV10 barriers and other energies differed by a mean 0.018 eV (under 2%), and by at most 0.05 eV but for two reaction energies (0.13 and 0.28 eV), whose searches probably found different products. The other 2 weren't compared. RPBE has no dispersion term, so can put a state that dispersion binds, as it does a large adsorbed molecule, far too high. The methods' agreement is therefore also counted without it. A value “on a cluster” is a hybrid's on the slab, corrected to the named method on a cluster that is cut from it, and so isn't independent of that hybrid's."], "members": [{"member": "HCl", "r²SCAN+rVV10": 1.25, "HSE06-D3(BJ)": 1.37, "rev-vdW-DF2": 1.2, "RPBE": 1.48}, {"member": "HF", "r²SCAN+rVV10": 1.51, "CCSD(T) on a cluster": 1.82, "HSE06-D3(BJ)": 1.68, "rev-vdW-DF2": 1.45, "RPBE": 1.57, "ωB97M-V on a cluster": 1.69}], "agreement": {"margin": 0.03, "all methods but RPBE and CCSD(T) on a cluster and ωB97M-V on a cluster": {"on_each_member's_sign": {"agree": 2, "disagree": 0}, "on_each_pair's_order": {"agree": 1, "disagree": 0}}, "all methods": {"on_each_member's_sign": {"agree": 2, "disagree": 0}, "on_each_pair's_order": {"agree": 1, "disagree": 0}}, "HSE06-D3(BJ) against r²SCAN+rVV10": {"on_each_member's_sign": {"agree": 2, "disagree": 0}, "on_each_pair's_order": {"agree": 1, "disagree": 0}, "mean_difference": 0.145, "mean_absolute_difference_as_percent_of_the_mean_size": 10.5, "mean_absolute_difference_in_changes_between_members_as_percent_of_their_mean_size": 19.2}, "rev-vdW-DF2 against r²SCAN+rVV10": {"on_each_member's_sign": {"agree": 2, "disagree": 0}, "on_each_pair's_order": {"agree": 1, "disagree": 0}, "mean_difference": -0.055, "mean_absolute_difference_as_percent_of_the_mean_size": 4.0, "mean_absolute_difference_in_changes_between_members_as_percent_of_their_mean_size": 3.8}, "RPBE against r²SCAN+rVV10": {"on_each_member's_sign": {"agree": 2, "disagree": 0}, "on_each_pair's_order": {"agree": 1, "disagree": 0}, "mean_difference": 0.145, "mean_absolute_difference_as_percent_of_the_mean_size": 10.5, "mean_absolute_difference_in_changes_between_members_as_percent_of_their_mean_size": 65.4}}}, {"quantity": "the saddle's energy from the gas, in eV", "methods_and_checks": ["Plane-wave PAW DFT on slabs in VASP 6.6.1, with no zero-point terms. A learned potential proposed the structures, r²SCAN+rVV10 converged them, and any other method is a single point on those. Where 17 saddles from the same search were set against experiments, mostly for small molecules on silicon and metals, r²SCAN+rVV10's energy from the gas was off by 0.38 eV on average (70% of their mean size), and too low in 16. Against seven measured activation energies of eliminations from silanes, halodisilanes and germanes in the gas, r²SCAN+rVV10 with zero-point terms was off by 0.18 eV on average (8%), and missed our mark on the changes between like reactions (0.28 eV off, or about 100% of their mean size). On those molecules ωB97M-V (7%) and CCSD(T) (5%) met our marks. The highest step of one atom's removal didn't predict the measured activation energies of eight whole etches of Si and SiO₂, and missed our mark. Three of those, all by halogens or their atoms, had a stage for which no path to a stable product was found, and the other five were off by 0.8 eV on average (about 80%). These checks, and any counts of repeated searches, are from calculations in our DFT code, another code. The quickest 26 of 28 steps that were searched afresh in both codes had the same sort of outcome, though in one a search found only a part of the path. Their r²SCAN+rVV10 barriers and other energies differed by a mean 0.018 eV (under 2%), and by at most 0.05 eV but for two reaction energies (0.13 and 0.28 eV), whose searches probably found different products. The other 2 weren't compared. RPBE has no dispersion term, so can put a state that dispersion binds, as it does a large adsorbed molecule, far too high. The methods' agreement is therefore also counted without it. A value “on a cluster” is a hybrid's on the slab, corrected to the named method on a cluster that is cut from it, and so isn't independent of that hybrid's."], "members": [{"member": "HCl", "r²SCAN+rVV10": 0.9, "CCSD(T) on a cluster": 1.27, "HSE06-D3(BJ)": 1.03, "rev-vdW-DF2": 0.88, "RPBE": 1.44, "ωB97M-V on a cluster": 1.19}, {"member": "HF", "r²SCAN+rVV10": 1.0, "CCSD(T) on a cluster": 1.43, "HSE06-D3(BJ)": 1.24, "rev-vdW-DF2": 1.0, "RPBE": 1.36, "ωB97M-V on a cluster": 1.27}], "agreement": {"margin": 0.03, "all methods but CCSD(T) on a cluster and RPBE and ωB97M-V on a cluster": {"on_each_member's_sign": {"agree": 2, "disagree": 0}, "on_each_pair's_order": {"agree": 1, "disagree": 0}}, "all methods": {"on_each_member's_sign": {"agree": 2, "disagree": 0}, "on_each_pair's_order": {"agree": 0, "disagree": 1}}, "HSE06-D3(BJ) against r²SCAN+rVV10": {"on_each_member's_sign": {"agree": 2, "disagree": 0}, "on_each_pair's_order": {"agree": 1, "disagree": 0}, "mean_difference": 0.185, "mean_absolute_difference_as_percent_of_the_mean_size": 19.5, "mean_absolute_difference_in_changes_between_members_as_percent_of_their_mean_size": 110.0}, "rev-vdW-DF2 against r²SCAN+rVV10": {"on_each_member's_sign": {"agree": 2, "disagree": 0}, "on_each_pair's_order": {"agree": 1, "disagree": 0}, "mean_difference": -0.01, "mean_absolute_difference_as_percent_of_the_mean_size": 1.1, "mean_absolute_difference_in_changes_between_members_as_percent_of_their_mean_size": 20.0}, "CCSD(T) on a cluster against r²SCAN+rVV10": {"on_each_member's_sign": {"agree": 2, "disagree": 0}, "on_each_pair's_order": {"agree": 1, "disagree": 0}, "mean_difference": 0.4, "mean_absolute_difference_as_percent_of_the_mean_size": 42.1, "mean_absolute_difference_in_changes_between_members_as_percent_of_their_mean_size": 60.0}, "RPBE against r²SCAN+rVV10": {"on_each_member's_sign": {"agree": 2, "disagree": 0}, "on_each_pair's_order": {"agree": 0, "disagree": 1}, "mean_difference": 0.45, "mean_absolute_difference_as_percent_of_the_mean_size": 47.4, "mean_absolute_difference_in_changes_between_members_as_percent_of_their_mean_size": 180.0}, "ωB97M-V on a cluster against r²SCAN+rVV10": {"on_each_member's_sign": {"agree": 2, "disagree": 0}, "on_each_pair's_order": {"agree": 1, "disagree": 0}, "mean_difference": 0.28, "mean_absolute_difference_as_percent_of_the_mean_size": 29.5, "mean_absolute_difference_in_changes_between_members_as_percent_of_their_mean_size": 20.0}}}, {"quantity": "the adsorption energy, in eV", "methods_and_checks": ["Plane-wave PAW DFT on slabs in VASP 6.6.1, with no zero-point terms. A learned potential proposed the structures, r²SCAN+rVV10 converged them, and any other method is a single point on those. Where 17 saddles from the same search were set against experiments, mostly for small molecules on silicon and metals, r²SCAN+rVV10's energy from the gas was off by 0.38 eV on average (70% of their mean size), and too low in 16. Against seven measured activation energies of eliminations from silanes, halodisilanes and germanes in the gas, r²SCAN+rVV10 with zero-point terms was off by 0.18 eV on average (8%), and missed our mark on the changes between like reactions (0.28 eV off, or about 100% of their mean size). On those molecules ωB97M-V (7%) and CCSD(T) (5%) met our marks. The highest step of one atom's removal didn't predict the measured activation energies of eight whole etches of Si and SiO₂, and missed our mark. Three of those, all by halogens or their atoms, had a stage for which no path to a stable product was found, and the other five were off by 0.8 eV on average (about 80%). These checks, and any counts of repeated searches, are from calculations in our DFT code, another code. The quickest 26 of 28 steps that were searched afresh in both codes had the same sort of outcome, though in one a search found only a part of the path. Their r²SCAN+rVV10 barriers and other energies differed by a mean 0.018 eV (under 2%), and by at most 0.05 eV but for two reaction energies (0.13 and 0.28 eV), whose searches probably found different products. The other 2 weren't compared. RPBE has no dispersion term, so can put a state that dispersion binds, as it does a large adsorbed molecule, far too high. The methods' agreement is therefore also counted without it. A value “on a cluster” is a hybrid's on the slab, corrected to the named method on a cluster that is cut from it, and so isn't independent of that hybrid's."], "members": [{"member": "HCl", "r²SCAN+rVV10": -0.35, "HSE06-D3(BJ)": -0.35, "rev-vdW-DF2": -0.32, "RPBE": -0.03}, {"member": "HF", "r²SCAN+rVV10": -0.51, "CCSD(T) on a cluster": -0.39, "HSE06-D3(BJ)": -0.44, "rev-vdW-DF2": -0.45, "RPBE": -0.21, "ωB97M-V on a cluster": -0.42}], "agreement": {"margin": 0.03, "all methods but RPBE and CCSD(T) on a cluster and ωB97M-V on a cluster": {"on_each_member's_sign": {"agree": 2, "disagree": 0}, "on_each_pair's_order": {"agree": 1, "disagree": 0}}, "all methods": {"on_each_member's_sign": {"agree": 1, "disagree": 0, "too_close_to_tell": 1}, "on_each_pair's_order": {"agree": 1, "disagree": 0}}, "HSE06-D3(BJ) against r²SCAN+rVV10": {"on_each_member's_sign": {"agree": 2, "disagree": 0}, "on_each_pair's_order": {"agree": 1, "disagree": 0}, "mean_difference": 0.035, "mean_absolute_difference_as_percent_of_the_mean_size": 8.1, "mean_absolute_difference_in_changes_between_members_as_percent_of_their_mean_size": 43.8}, "rev-vdW-DF2 against r²SCAN+rVV10": {"on_each_member's_sign": {"agree": 2, "disagree": 0}, "on_each_pair's_order": {"agree": 1, "disagree": 0}, "mean_difference": 0.045, "mean_absolute_difference_as_percent_of_the_mean_size": 10.5, "mean_absolute_difference_in_changes_between_members_as_percent_of_their_mean_size": 18.8}, "RPBE against r²SCAN+rVV10": {"on_each_member's_sign": {"agree": 1, "disagree": 0, "too_close_to_tell": 1}, "on_each_pair's_order": {"agree": 1, "disagree": 0}, "mean_difference": 0.31, "mean_absolute_difference_as_percent_of_the_mean_size": 72.1, "mean_absolute_difference_in_changes_between_members_as_percent_of_their_mean_size": 12.5}}}, {"quantity": "the reaction energy, in eV", "methods_and_checks": ["Plane-wave PAW DFT on slabs in VASP 6.6.1, with no zero-point terms. A learned potential proposed the structures, r²SCAN+rVV10 converged them, and any other method is a single point on those. Where 17 saddles from the same search were set against experiments, mostly for small molecules on silicon and metals, r²SCAN+rVV10's energy from the gas was off by 0.38 eV on average (70% of their mean size), and too low in 16. Against seven measured activation energies of eliminations from silanes, halodisilanes and germanes in the gas, r²SCAN+rVV10 with zero-point terms was off by 0.18 eV on average (8%), and missed our mark on the changes between like reactions (0.28 eV off, or about 100% of their mean size). On those molecules ωB97M-V (7%) and CCSD(T) (5%) met our marks. The highest step of one atom's removal didn't predict the measured activation energies of eight whole etches of Si and SiO₂, and missed our mark. Three of those, all by halogens or their atoms, had a stage for which no path to a stable product was found, and the other five were off by 0.8 eV on average (about 80%). These checks, and any counts of repeated searches, are from calculations in our DFT code, another code. The quickest 26 of 28 steps that were searched afresh in both codes had the same sort of outcome, though in one a search found only a part of the path. Their r²SCAN+rVV10 barriers and other energies differed by a mean 0.018 eV (under 2%), and by at most 0.05 eV but for two reaction energies (0.13 and 0.28 eV), whose searches probably found different products. The other 2 weren't compared. RPBE has no dispersion term, so can put a state that dispersion binds, as it does a large adsorbed molecule, far too high. The methods' agreement is therefore also counted without it. A value “on a cluster” is a hybrid's on the slab, corrected to the named method on a cluster that is cut from it, and so isn't independent of that hybrid's."], "members": [{"member": "HCl", "r²SCAN+rVV10": -0.87, "CCSD(T) on a cluster": -0.79, "HSE06-D3(BJ)": -0.67, "rev-vdW-DF2": -0.74, "RPBE": -1.08, "ωB97M-V on a cluster": -0.84}, {"member": "HF", "r²SCAN+rVV10": -1.39, "CCSD(T) on a cluster": -1.36, "HSE06-D3(BJ)": -1.12, "rev-vdW-DF2": -1.21, "RPBE": -1.55, "ωB97M-V on a cluster": -1.37}], "agreement": {"margin": 0.03, "all methods but CCSD(T) on a cluster and RPBE and ωB97M-V on a cluster": {"on_each_member's_sign": {"agree": 2, "disagree": 0}, "on_each_pair's_order": {"agree": 1, "disagree": 0}}, "all methods": {"on_each_member's_sign": {"agree": 2, "disagree": 0}, "on_each_pair's_order": {"agree": 1, "disagree": 0}}, "HSE06-D3(BJ) against r²SCAN+rVV10": {"on_each_member's_sign": {"agree": 2, "disagree": 0}, "on_each_pair's_order": {"agree": 1, "disagree": 0}, "mean_difference": 0.235, "mean_absolute_difference_as_percent_of_the_mean_size": 20.8, "mean_absolute_difference_in_changes_between_members_as_percent_of_their_mean_size": 13.5}, "rev-vdW-DF2 against r²SCAN+rVV10": {"on_each_member's_sign": {"agree": 2, "disagree": 0}, "on_each_pair's_order": {"agree": 1, "disagree": 0}, "mean_difference": 0.155, "mean_absolute_difference_as_percent_of_the_mean_size": 13.7, "mean_absolute_difference_in_changes_between_members_as_percent_of_their_mean_size": 9.6}, "CCSD(T) on a cluster against r²SCAN+rVV10": {"on_each_member's_sign": {"agree": 2, "disagree": 0}, "on_each_pair's_order": {"agree": 1, "disagree": 0}, "mean_difference": 0.055, "mean_absolute_difference_as_percent_of_the_mean_size": 4.9, "mean_absolute_difference_in_changes_between_members_as_percent_of_their_mean_size": 9.6}, "RPBE against r²SCAN+rVV10": {"on_each_member's_sign": {"agree": 2, "disagree": 0}, "on_each_pair's_order": {"agree": 1, "disagree": 0}, "mean_difference": -0.185, "mean_absolute_difference_as_percent_of_the_mean_size": 16.4, "mean_absolute_difference_in_changes_between_members_as_percent_of_their_mean_size": 9.6}, "ωB97M-V on a cluster against r²SCAN+rVV10": {"on_each_member's_sign": {"agree": 2, "disagree": 0}, "on_each_pair's_order": {"agree": 1, "disagree": 0}, "mean_difference": 0.025, "mean_absolute_difference_as_percent_of_the_mean_size": 2.2, "mean_absolute_difference_in_changes_between_members_as_percent_of_their_mean_size": 1.9}}}]}